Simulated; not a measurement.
{"formula": "SrCa6Mg6", "space_group": "Immm", "property": "orbital make-up of the electronic states", "method": {"name": "r²SCAN, with Löwdin's projections of the states", "program": "our DFT code", "known_error": "In our tests on 61 crystals, our DFT code and VASP agreed within 0.05 eV on a centre and 1 point on a share nine times in ten, but another choice of orbitals often changes a share by 10 to 60% of itself, and typically moves a centre by 0.1 eV, or by 0.3 for an early metal's d and 0.7 for a metal's p."}, "notes": ["Our DFT code projects the states on free atoms' orbitals, made orthogonal by Löwdin's method, and our own script averages over energy, so counts and shares are approximate.", "Densities of states are of both spins, and are converged to about 5%, except beside narrow peaks and in dips. Those at the Fermi level are averaged over about 0.1 eV, so beside a steep edge they take in its tail.", "The empty d shells of Sr and Ca are projected on for the shares, and not for the counts.", "The d shells of Sr and Ca are wide enough to take in part of the neighbours' states, so their weight at the Fermi level can be too high."], "caution": "Some of these results are doubtful; see the notes after them.", "values": {"states_at_the_fermi_level_per_eV_per_atom": 0.8, "mean_states_per_eV_per_atom_in_ranges_from_the_fermi_level": {"−1.5 to 0 eV": 0.61, "−0.3 to 0 eV": 0.8, "0 to 0.3 eV": 0.87, "0 to 1.5 eV": 0.95}, "shares_at_the_fermi_level_percent": {"Ca 3d": 46, "Sr 4d": 9, "the rest": 45}, "states_at_the_fermi_level_per_eV_per_atom_of_its_element": {"Sr 4d": 0.94, "Ca 3d": 0.8}}, "structure": {"cell": {"a": 6.556, "b": 11.514, "c": 11.649}, "sites": [["Sr", "2a", 0, 0, 0], ["Ca", "4g", 0, 0.347, 0], ["Ca", "4h", 0, 0.3147, 0.5], ["Ca", "4i", 0, 0, 0.34], ["Mg", "4j", 0.5, 0, 0.2321], ["Mg", "8k", 0.25, 0.25, 0.25]], "relaxed_in": "r²SCAN", "starting_structure": "a calculated one from the Alexandria database"}, "ground_state": {"method": "r²SCAN", "program": "our DFT code", "energy_above_hull_meV_per_atom": 54, "magnetic_order": "none"}, "notes_on_the_results": {"notes": ["This analysis names no shell of its elements.", "Within 1.5 eV of the Fermi level the density of states, per eV and atom and averaged over about 0.1 eV, is highest (1.08) at +0.95 eV. Within 1.5 eV of the Fermi level it is lowest (0.44) at −1.30 eV.", "The rest of the states lies in shells that aren't named, such as most elements' outer s, or in no orbital, as between the atoms. At the Fermi level it is so large that the named shells are a poor description. Most metals' empty p shells aren't projected on, so their neighbours' counts and shares take in part of that weight."]}, "run_times": {"this_property": ["Our DFT code, r²SCAN single point with density of states (13 atoms, 6×6×6 k-mesh, 12×12×12 k-mesh for the density of states): 54 s on 16 vCPUs (AMD EPYC)."]}}